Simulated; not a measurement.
{"formula": "Rb2SrV4O12", "space_group": "P4/nbm", "property": "dielectric response", "method": {"name": "r²SCAN perturbation theory, at 0 K", "program": "dft"}, "notes": ["The indices and the reflectance, at normal incidence, hold well below the gap and above the vibrations, and the polarisability is by Clausius and Mossotti's relation. A single permittivity is a mean over directions, and the single index and the reflectance follow from the mean electronic permittivity. The principal indices are listed lowest first, and the birefringence is their spread.", "Tensors have x along a and y in the plane of a and b, and a Born tensor is that of the atom at its site's listed position, with a row for each direction of the field. An element's sites are numbered in the structure's order.", "The listed frequencies are harmonic, at Γ and transverse, with each degenerate set given once. Stability away from Γ wasn't calculated.", "The remaining notes are on the crystal's structure and ground state.", "In a chromate or an alkali metal's vanadate, the gap in r²SCAN can be too wide, as four were by 15 to 23% in our tests."], "caution": "Some of these results are doubtful; see the notes after them.", "values": {"static_permittivity": null, "electronic_permittivity": 3.05, "ionic_permittivity": null, "refractive_index": 1.75, "principal_refractive_indices": [1.704, 1.766, 1.766], "birefringence": 0.062, "reflectance_below_the_gap": 0.074, "electronic_polarisability_Å3_per_formula_unit": 32.5, "static_permittivity_tensor": null, "electronic_permittivity_tensor": [[3.12, 0, 0], [0, 3.12, 0], [0, 0, 2.9]], "born_charges_e": [{"site": "Rb", "mean": 1.27, "tensor": [[1.16, -0.25, -0.06], [-0.25, 1.16, 0.06], [-0.03, 0.03, 1.49]]}, {"site": "Sr", "mean": 3.44, "tensor": [[3.43, 0, 0], [0, 3.43, 0], [0, 0, 3.45]]}, {"site": "V", "mean": 3.64, "tensor": [[3.85, 0, 0], [0, 4.01, 0.15], [0, -0.29, 3.05]]}, {"site": "O1", "mean": -1.95, "tensor": [[-2.67, -1.87, -0.11], [-1.87, -2.67, 0.11], [-0.07, 0.07, -0.51]]}, {"site": "O2", "mean": -1.59, "tensor": [[-1.61, 0.28, 1.26], [0.26, -1.09, -0.35], [1.02, -0.33, -2.08]]}], "infrared_active_frequencies_cm-1": [13, 43, 46, 56, 78, 89, 104, 114, 124, 140, 149, 191, 217, 245, 265, 340, 362, 367, 504, 557, 838, 925, 939, 971], "permittivity_that_each_adds": null, "other_optical_frequencies_cm-1": [20, 23, 60, 62, 65, 77, 80, 81, 86, 89, 94, 100, 106, 117, 121, 130, 131, 135, 144, 144, 218, 233, 234, 245, 250, 255, 259, 261, 262, 268, 308, 324, 334, 346, 353, 353, 353, 356, 363, 376, 379, 444, 457, 513, 583, 694, 694, 857, 859, 906, 914, 933, 938, 946, 956, 974, 983, 992, 1002], "highest_polar_longitudinal_frequency_cm-1": 1026}, "structure": {"origin_choice": 2, "cell": {"a": 11.063, "c": 5.488}, "sites": [["Rb", "4e", 0, 0, 0], ["Sr", "2a", 0.25, 0.25, 0], ["V", "8l", 0.5284, 0.25, 0.5], ["O", "8m", 0.1217, 0.8783, 0.4322], ["O", "16n", 0.0559, 0.2208, 0.261]], "relaxed_in": "r²SCAN", "starting_structure": "a calculated one from the Materials Project"}, "ground_state": {"method": "r²SCAN", "program": "dft", "energy_above_hull_meV_per_atom": 2, "magnetic_order": "none"}, "notes_on_the_results": {"notes": ["The static permittivity is too unsure to count as a result. A polar vibration, at 13 cm⁻¹, is too near zero to tell whether the crystal would distort, since for such a vibration a real frequency under 25 cm⁻¹ can't be told from an imaginary one. As calculated, the static permittivity would be 7.99 in the plane of a and b and 21.6 along c, with a mean of 12.5. The polar vibrations' mean frequency, weighted by what each adds and taken over inverse squares, is only roughly 17 cm⁻¹.", "The lowest optical vibration's kinetic energy is 52% O and 40% Rb, and the highest one's 80% O and 20% V.", "The structure's symmetry forbids piezoelectricity."], "on_the_method": {"known_error": "In our tests against measurements, in r²SCAN, electronic permittivities under 5, in transition metals' compounds, were typically 10% off (4 crystals)."}}, "run_times": {"this_property": ["r²SCAN DFPT Γ-point phonons, permittivity and Born charges with their ground state (38 atoms, 12 k-points, further k-points of its own for the field's response): 3.0 min on 4 vCPUs (Intel Xeon 6975P-C)."]}}